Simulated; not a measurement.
{"formula": "C11H20Cl3GaN2", "space_group": "P-1", "property": "band gap", "method": {"name": "HSE06, without phonons or spin–orbit coupling, but for the values that name the coupling", "program": "dft", "known_error": "In our tests on crystals of molecules or rare-gas atoms, HSE06's gap was 2 to 4.6 eV narrower than our G₀W₀'s and 3.8 narrower than one measured band gap, though 0.3 above one edge of absorption."}, "notes": ["HSE06's band edges were sought on its k-mesh, at points where the ground state's bands lie at or near their edges, and where its own levels pointed to a narrower gap. So a place that symmetry doesn't fix is usually taken from those bands, and is only rough.", "Coordinates of k are in the reciprocal axes of the conventional cell."], "structure": {"cell": {"a": 9.128, "b": 9.344, "c": 10.21, "alpha": 99.92, "beta": 97.83, "gamma": 117.96}, "sites": [["N", "2i", 0.1584, 0.1777, 0.2755], ["N", "2i", 0.249, 0.001, 0.2524], ["H", "2i", 0.0064, 0.2265, 0.0545], ["H", "2i", 0.0475, 0.6266, 0.5981], ["H", "2i", 0.0549, 0.6399, 0.8531], ["H", "2i", 0.06, 0.2871, 0.4886], ["H", "2i", 0.0891, 0.8727, 0.7536], ["H", "2i", 0.1108, 0.7464, 0.1735], ["H", "2i", 0.1638, 0.4277, 0.1607], ["H", "2i", 0.1766, 0.472, 0.4369], ["H", "2i", 0.214, 0.8026, 0.4221], ["H", "2i", 0.28, 0.6749, 0.3281], ["H", "2i", 0.3048, 0.6964, 0.0729], ["H", "2i", 0.3315, 0.8845, 0.0376], ["H", "2i", 0.3412, 0.6734, 0.6451], ["H", "2i", 0.4011, 0.5267, 0.3958], ["H", "2i", 0.428, 0.4915, 0.227], ["H", "2i", 0.4042, 0.8182, 0.805], ["H", "2i", 0.4004, 0.8846, 0.6532], ["H", "2i", 0.4292, 0.8885, 0.4071], ["H", "2i", 0.4849, 0.8886, 0.1676], ["H", "2i", 0.4278, 0.4994, 0.6363], ["Ga", "2i", 0.137, 0.1655, 0.782], ["C", "2i", 0.0365, 0.2402, 0.2697], ["C", "2i", 0.0391, 0.319, 0.1509], ["C", "2i", 0.0593, 0.35, 0.4081], ["C", "2i", 0.1066, 0.0123, 0.2471], ["C", "2i", 0.245, 0.8385, 0.2217], ["C", "2i", 0.2953, 0.8, 0.3537], ["C", "2i", 0.3346, 0.272, 0.3008], ["C", "2i", 0.3489, 0.8285, 0.1196], ["C", "2i", 0.392, 0.1598, 0.2872], ["C", "2i", 0.4372, 0.4568, 0.3235], ["C", "2i", 0.4296, 0.8037, 0.7033], ["Cl", "2i", 0.1847, 0.4224, 0.8044], ["Cl", "2i", 0.2379, 0.1069, 0.6086], ["Cl", "2i", 0.288, 0.1664, 0.9687]], "relaxed_in": "r²SCAN+rVV10", "starting_structure": "a measured one from the Crystallography Open Database"}, "values": {"band_gap_eV": 5.22, "gap_type": "indirect", "valence_top_at": "zone-boundary point k = (0.5, −0.5, 0)", "conduction_bottom_at": "zone-boundary point k = (0.5, 0, 0)", "least_direct_gap_eV": 5.28, "least_direct_gap_at": "near k = (−0.41, 0.07, 0.15)", "band_gap_with_spin_orbit_eV": 5.22}, "ground_state": {"method": "r²SCAN+rVV10", "program": "dft", "energy_above_hull_meV_per_atom": 102, "band_gap_eV": 4.36, "magnetic_order": "none"}, "notes_on_the_results": {"notes": ["Spin–orbit coupling doesn't change the gap in r²SCAN on this structure, and so is taken not to change HSE06's.", "The remaining notes are on the crystal's structure and ground state.", "Its volume ends 8% smaller than in the measured structure from which it began. The calculation leaves out thermal and zero-point expansion."]}, "run_times": {"this_property": ["HSE06 single point with band energies (74 atoms, 8 k-points, bands at 6 k-points): 42 s on 32 vCPUs (Intel Xeon).", "r²SCAN single point, 2 runs (74 atoms): 11 s (18 k-points) and 33 s (60 k-points) on 16 vCPUs.", "r²SCAN single point with band energies, 3 runs (74 atoms, 18 k-points): from 14 s (bands at 30 k-points) to 31 s (bands at 97 k-points) on 16 vCPUs (AMD EPYC), summing to 73 s.", "r²SCAN+SOC single point with band energies (74 atoms, 18 k-points, with a search for the band edges over many further k-points): 25 s on 16 vCPUs (AMD EPYC).", "Together these used 60 vCPU-minutes.", "Of these, the runs added for a study of the band edges with spin–orbit coupling (methods run: r²SCAN, r²SCAN+SOC) used 38 vCPU-minutes.", "A calculation may also rest on runs that weren't added for it."]}}